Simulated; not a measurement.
{"material": "amorphous Si₃₀Ge₂₉Se₂₂S₁₉", "family": "selector and phase-change alloys", "design": {"base": "Si", "second": "S", "second_percent": 19, "third": "Se", "third_percent": 22, "fourth": "Ge", "fourth_percent": 29}, "nominal_atomic_percent": {"Ge": 29.0, "S": 19.0, "Se": 22.0, "Si": 30.0}, "method": "A learned potential (a NEP) cooled 6 melts of about 100 atoms (starting temperature 1200 K) at 0.7 K/ps, under 0.3 GPa, and another, PET-MAD, annealed them. r²SCAN+rVV10 then relaxed each glass's atoms and volume at 0 K. The melts were cooled under a load, which was chosen to bring six trial glasses near their measured densities. So fast a quench leaves more disorder than a real glass has, and the composition may really crystallise or unmix. The cells were relaxed in r²SCAN+rVV10 at one k-point, without spin, first by VASP and then more tightly by our DFT code, which moved a cell's atoms by up to 0.35 Å. The density, the neighbours, the spectrum and HSE06's levels are our DFT code's, of the cells as it left them. The moduli, the formation energy and any dielectric constant are VASP's, of the cells as VASP had left them. A cell counts as relaxed if no force is over 0.15 eV/Å. A learned potential proposes how the ions follow a strain or a field, and directions in which it slides are pinned. That can leave one cell's modulus a fifth too high. The moduli are Voigt's averages, an upper bound. Neighbours are counted within 0.4 Å of the sum of their covalent radii but not across four-membered rings, and their means are over the atoms. The mean bond length averages each kind of bond's median. The formation energy is from the elements' crystals and molecules, whose runs had their own cutoff and k-meshes, with no correction. The electrons' responses are plain r²SCAN's. The spectrum is our DFT code's, of independent electrons on a 2×2×2 mesh, with the empty bands raised by HSE06's shift. Tauc's line is fitted where α is 100,000 to 400,000 per cm. The index is at 1550 nm, from that spectrum alone. The index leaves out the defects' absorption, below the Tauc gap or under 0.25 eV in r²SCAN. From that cut up to the foot of the range of Tauc's fit, or to 0.2 eV above the cut if that is higher, ε₂ is capped by a curve of Tauc's form, (1 − cut/E)², which is scaled to meet the spectrum there, so that ε₂ falls to zero with no step. That shape is a choice. The index's standard error holds the cut and the cap still. A nearly gapless cell's index can be a fifth from the others'. In plain r²SCAN the mean gap of the cells is 0.61 eV at Γ, but 0.45 eV on the spectrum's mesh, so a gap at Γ can overstate a cell's band gap.", "check_against_measurements": {"summary": "Against measurements on chalcogenide films and glasses, this method's mean error, and its root-mean-square error in a change, were: density 3% low and 4% (32 cases, and 1 with no value); Young's modulus 14% low and 20% (32 cases); index 7% high and 11% (18 cases); dielectric constant κ 4% high and 24% (8 cases, and 2 with no value); Tauc gap 22% low and 29% (27 cases). Over amorphous materials of all sorts, they were 1% high and 2% for 50 bond lengths, and 1% high and 13% for 53 coordination numbers. Between like materials the Tauc gap did no better than predicting no change. There were too few cases to judge dielectric constant κ. No formation energy or thermal conductivity was compared. The check didn't have the cap on the spectrum, or our DFT code's relaxation, spectra and levels, so the errors with those are untested.", "properties": {"density": {"bar": "met", "least_change_taken_as_resolved": "10%"}, "Young's modulus": {"bar": "missed, with an error in a change of 20%, against a bar of 13% and 44% for predicting no change", "least_change_taken_as_resolved": "22%"}, "refractive index": {"bar": "missed, with an error in a change of 11%, against a bar of 3.5% and 22% for predicting no change", "least_change_taken_as_resolved": "13%"}, "mean bond length": {"bar": "missed, with an error in a change of 2.7% among films, against a bar of 2% and 22% for predicting no change", "least_change_taken_as_resolved": "4%"}, "mean coordination number": {"bar": "missed, with an error in a change of 13% (15% among films), against a bar of 10% and 69% for predicting no change", "least_change_taken_as_resolved": "17%"}}, "failed": {"Tauc gap, between like materials": "an error in a change of 29%, against a bar of 9% and 24% for predicting no change"}}, "density_g_per_cm3": {"mean": 3.518, "standard_error": 0.028, "cells": 6}, "youngs_modulus_gpa": null, "refractive_index": {"mean": 2.994, "standard_error": 0.031, "cells": 6}, "static_dielectric_constant": {"mean": 12.06, "standard_error": 0.381, "cells": 3}, "tauc_gap_ev": {"mean": 1.127, "standard_error": 0.071, "cells": 6}, "mean_coordination": {"mean": 3.163, "standard_error": 0.008, "cells": 6}, "mean_bond_length_angstrom": {"mean": 2.347, "standard_error": 0.002, "cells": 6}, "formation_energy_ev_per_atom": {"mean": -0.17, "standard_error": 0.005, "cells": 6}, "reuss_lower_bound_on_youngs_modulus_gpa": null, "neighbours": {"Ge": {"Ge": {"number": 1.793, "median_distance_angstrom": 2.49}, "S": {"number": 0.322, "median_distance_angstrom": 2.316}, "Se": {"number": 0.638, "median_distance_angstrom": 2.466}, "Si": {"number": 1.006, "median_distance_angstrom": 2.409}}, "S": {"Ge": {"number": 0.491, "median_distance_angstrom": 2.316}, "Si": {"number": 1.596, "median_distance_angstrom": 2.149}}, "Se": {"Ge": {"number": 0.841, "median_distance_angstrom": 2.466}, "Si": {"number": 1.333, "median_distance_angstrom": 2.294}}, "Si": {"Ge": {"number": 0.972, "median_distance_angstrom": 2.409}, "S": {"number": 1.011, "median_distance_angstrom": 2.149}, "Se": {"number": 0.978, "median_distance_angstrom": 2.294}, "Si": {"number": 1.033, "median_distance_angstrom": 2.358}}}, "spectrum": {"note": "Near and below the gap it includes the defect states that so fast a quench leaves. There one cell's transition can dominate, and so coarse a mesh can exaggerate it. Points that those lowest transitions dominate are left out.", "photon_energy_ev": [0.1, 1.1, 1.6, 2.1, 2.6, 3.1, 3.6, 4.1], "epsilon_2": [0.0, 1.697, 1.941, 3.807, 5.279, 6.932, 8.427, 9.555]}, "each_cells_hse06_gap_between_levels_at_gamma_ev": [0.738, 0.455, 0.975, 0.929, 1.192, 1.106], "hse06_shift_of_the_spectrum_ev": 0.375, "each_cells_refractive_index": [2.904, 3.014, 3.011, 3.123, 2.953, 2.956], "notes_on_the_results": {"why_null": "Values of youngs_modulus_gpa and reuss_lower_bound_on_youngs_modulus_gpa that aren't known to be sound are left out.", "remarks": ["Cell 2 gave no response to a field. As VASP had left it, its gap in r²SCAN is under 0.25 eV, which is too narrow for a finite field.", "HSE06's highest filled and lowest empty levels at Γ may be a defect's.", "HSE06's shift is how much further apart it puts the six levels on each side of the gap, on average, than r²SCAN does.", "Tauc's line is fitted to the cells' mean r²SCAN spectrum of independent electrons, raised by HSE06's shift, where α is 100,000 to 400,000 cm⁻¹.", "The cells that have a spectrum have a mean density of 3.518 g/cm³.", "The index depends on the place and the shape of its cut. With a linear ramp from 0.2 eV below the cut to 0.2 eV above it, in place of the cap, it would be 3.064."]}, "run_times": ["melt and quench on a learned NEP in LAMMPS, and an anneal on PET-MAD-S 1.6, 6 runs (100 atoms): 1,184 to 1,233 s each on 4 vCPUs (AMD EPYC).", "r²SCAN+rVV10 relaxation in our DFT code, 6 runs (100 atoms): 53 to 90 s each on 8 vCPUs (AMD EPYC).", "r²SCAN optical spectrum and HSE06 levels in our DFT code, 6 runs (100 atoms): 76 to 136 s each on 16 vCPUs (AMD EPYC)."]}